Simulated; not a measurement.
{"step": "SiH3SiH* → SiH3* + SiH*", "face": "δ-Ni₂Si(100)", "about": "Part of a network of reactions for the thermal atomic layer deposition of Ni2Si on itself. The slab was cut from the crystal at rev-vdW-DF2's lattice (a = 5.016, b = 3.715, c = 7.040 Å), and is 6.9 Å thick, with its lowest 44% of atoms held and Ni outermost. In rev-vdW-DF2 it had the lowest surface energy, by only 1 to 3%, of 57 endings of 9 low-index faces that aren't polar, each in its smallest cell, at chemical potentials midway between those of the film's equilibria with its two neighbouring solids. In rev-vdW-DF2's tests of this slab with Cl, CO and an adatom, a finer k-mesh than the energies' moved an energy of adsorption by up to 0.007 eV (0.5%), a wider cell (where the site was the same) by 0.009 eV (0.7%), and more held layers by 0.07 eV (5.0%), where the percentages are of those energies' mean size. The film is taken to be this form of the crystal, though it may grow in another, or be amorphous.", "method": "Plane-wave PAW DFT in our DFT code. rev-vdW-DF2 made the structures and vibrations, from starts that learned potentials proposed, and r²SCAN+rVV10, optB88-vdW and RPBE are single points on those structures. optB88-vdW is close kin to rev-vdW-DF2, so their agreement shows little, and RPBE has no dispersion, so it binds large fragments too weakly. A star marks what is adsorbed. Each fragment is alone in its cell on a clean face, where a film that grows is crowded and rough. Energies are electronic, with no zero-point energy unless they say so. The slab is Ni48Si24, with its lowest 32 atoms held, in a cell of 1.05 nm² by 22.5 Å, with a dipole correction. Its k-mesh is 2×2 shifted for structures and 3×3 for energies, which are extrapolated from a Gaussian smearing of 0.2 eV. Each energy had a search for lower electronic states. rev-vdW-DF2's also tested for a magnet, and the other methods have spin only where it found one. Wavenumbers are with the slab held still, so by the reduced mass the stretch of a bond to one of its atoms is too low, by up to about half where that atom is much the lighter. Reactants and products are each at their lowest found, and apart, from runs that aren't among those timed here. Atoms count as bonded within 1.22 times the sum of their covalent radii plus 0.1 Å, and hollows of different stacking aren't told apart.", "search": "The learned potential PET-MAD began 18 scans and 40 guesses with the bonds half made, and refined the lowest, which it also tried at 24 other places. Another learned potential climbed from 32 copies of the lowest tops. DFT tried 3 of the lowest paths, and a lower one may exist. Moves between sites and conformers are taken to be faster than the step. One calculator jumped between all these structures, which is the likely cause of any warning on its trajectory's energy.", "known_errors": ["Against 15 barriers of small molecules on Ru, Rh, Ir and NiAl, derived from measurements (three are those of functionals that match molecular beams, one of them RPBE), the mean absolute error was 0.41 eV (46% of the mean size) in rev-vdW-DF2, 0.50 (55%) in r²SCAN+rVV10, 0.35 (39%) in optB88-vdW and 0.16 (18%) in RPBE. On average rev-vdW-DF2 put the 7 from the gas 0.56 eV (77%) too low, the 5 splittings on the surface 0.29 eV (31%) too low and the 3 recombinations 0.28 eV (22%) too high. In rev-vdW-DF2, 29 differences between them of over 0.2 eV (0.87 on average) were 58% off, and 86% had the right sign. So rev-vdW-DF2 missed our pass mark (0.2 eV and 25%, with differences under 50% off and 85% right in sign). RPBE met it. Trends between faces are barely tested. No measured case had a halogen, a precursor or a large ligand, or was on Mo or a silicide.", "A random 162 steps were searched again on PET-MAD alone, about three times as hard and from another seed. In rev-vdW-DF2 its top was over 0.1 eV lower (about 14% of a typical barrier) in 24, and that much higher in 11. Only 10 of the lower ones were converged saddles that lead to the products, and those were at most 0.5 eV lower.", "As a test of the program alone, VASP made r²SCAN+rVV10 single points on the same structures for 1099 steps of smaller fragments without spin. Its barriers differed from our DFT code's by a mean 0.004 eV (0.6% of their mean size), and by at most 0.03."], "outcome": "The top is a saddle that was converged on DFT's forces, with a negative curvature along its mode. DFT relaxations from its two sides gave the structures before and after it. Those could stop at 0.05 eV/Å, so either may be a shelf and no true minimum. The Si–Si distance is already 3.12 Å in the minimum before this saddle, which is past what counts as a bond. DFT also followed that first stretch, and its top lies 0.12 eV lower in rev-vdW-DF2.", "top_above_the_reactants_eV": {"rev-vdW-DF2": 0.26, "r²SCAN+rVV10": 0.32, "optB88-vdW": 0.1, "RPBE": 0.23, "range": "0.22 eV, 97% of their mean size (0.22 eV without RPBE)"}, "reaction_energy_eV": {"rev-vdW-DF2": -0.47, "r²SCAN+rVV10": -0.58, "optB88-vdW": -0.54, "RPBE": -0.46, "range": "0.12 eV, 23% of their mean size (0.11 eV without RPBE)", "signs": "agree"}, "rates": {"about": "By transition-state theory, at kT/h over the highest in free energy of the top and the two sides, with no tunnelling, diffusion or count of equivalent paths. Where two fragments meet, a constant is per site, and is to be multiplied by both coverages. The adsorbate's atoms vibrate harmonically on a rigid slab, with imaginary modes and those under 50 cm⁻¹ raised to that, which understates the entropy of what is loosely bound.", "°C": [200, 300, 400], "forward": {"rev-vdW-DF2_zero_point_change_to_the_top_eV": 0.04, "rev-vdW-DF2_prefactor_over_the_top_at_300_°C_per_s": "3.1e+12", "log10_rate_constant_per_s": {"rev-vdW-DF2": [9.4, 9.9, 10.3], "r²SCAN+rVV10": [8.7, 9.3, 9.8], "optB88-vdW": [11.0, 11.3, 11.5], "RPBE": [9.7, 10.2, 10.5], "range": [2.3, 2.0, 1.7], "range_without_RPBE": [2.3, 2.0, 1.7]}}, "backward": {"rev-vdW-DF2_zero_point_change_to_the_top_eV": -0.03, "rev-vdW-DF2_prefactor_over_the_top_at_300_°C_per_s": "6.1e+12", "log10_rate_constant_per_s": {"rev-vdW-DF2": [5.3, 6.6, 7.6], "r²SCAN+rVV10": [3.4, 5.1, 6.3], "optB88-vdW": [6.2, 7.4, 8.2], "RPBE": [5.8, 7.0, 7.9], "range": [2.8, 2.3, 1.9], "range_without_RPBE": [2.8, 2.3, 1.9]}}}, "in_rev-vdW-DF2": {"apart": {"SiH3SiH*": "Si to 3 Ni and 3 Si; H to 1 Ni (×3); Si to 3 Ni", "SiH3*": "Si to 3 Ni; H to 1 Ni (×2)", "SiH*": "Si to 4 Ni and 3 Si"}, "along_the_path": {"before": {"eV_against_the_top_on_the_structures_mesh": -0.29, "parting_Si1–Si3_Å": 3.12, "bonded": "Si to 4 Ni and 2 Si; Si to 3 Ni and 1 Si; H to 1 Ni (×2)"}, "top": {"eV_against_the_top_on_the_structures_mesh": 0.0, "parting_Si1–Si3_Å": 3.02, "bonded": "Si to 4 Ni and 2 Si; Si to 2 Ni and 1 Si; H to 1 Ni"}, "after": {"eV_against_the_top_on_the_structures_mesh": -0.29, "parting_Si1–Si3_Å": 3.26, "bonded": "Si to 4 Ni and 3 Si; Si to 2 Ni; H to 1 Ni"}}, "at_the_top": {"bonds_to_the_slab_Å": {"Si1–Ni(s)": [2.31, 2.4, 2.42, 2.52], "Si1–Si(s)": [2.47, 2.49], "Si3–Ni(s)": [2.24, 2.33], "Si3–Si(s)": [2.84], "H4–Ni(s)": [1.6]}, "own_bonds_Å": {"Si1–H2": 1.5, "Si3–H4": 1.68, "Si3–H5": 1.5, "Si3–H6": 1.55}, "bader_charge_e": 0.34, "bader_charges_e": {"Si1": 0.88, "H2": -0.6, "Si3": 1.79, "H4": -0.48, "H5": -0.62, "H6": -0.62}, "work_function_eV": {"clean": 4.95, "with_it": 4.83}, "d_band_centre_of_the_bonded_atoms_when_clean_eV": -1.64, "largest_move_of_a_slab_atom_Å": 0.52, "wavenumbers_cm-1": "94i 171 203 268 283 306 372 434 489 585 608 664 882 1155 1565 1750 2086 2104", "structure_Å": "Si1 0.00 0.00 0.41; H2 0.13 0.36 1.86; Si3 -1.10 -2.55 1.61; H4 -1.67 -4.13 1.63; H5 -0.51 -2.50 2.99; H6 -2.43 -1.75 1.69; Ni(s) -0.15 -0.37 -1.97; Ni(s) 1.42 1.41 -1.12; Si(s) -0.78 2.11 -0.60; Si(s) 2.17 -0.77 -0.54; Ni(s) -2.14 0.25 -0.65; Ni(s) 0.33 -2.20 -0.20; Si(s) -1.79 -1.98 -1.08; Ni(s) -1.32 -4.16 0.07"}}, "run_times": ["a search for a fragment's poses with the learned potential PET-MAD (78 atoms): 138 s on 16 vCPUs (AMD EPYC).", "a search for a step's saddles with the learned potential PET-MAD (78 atoms): 889 s on 16 vCPUs (AMD EPYC).", "rev-vdW-DF2 search for a saddle and its ends in our DFT code, with the learned potential PET-MAD choosing the steps, 3 runs (78 atoms): 232 to 642 s each on 16 vCPUs (AMD EPYC, Intel Xeon).", "rev-vdW-DF2 relaxation of a slab in our DFT code (72 atoms): 23 s on 16 vCPUs (AMD EPYC).", "rev-vdW-DF2 single point on a slab in our DFT code, with a search for lower electronic states, 3 runs (72 to 78 atoms): 21 to 219 s each on 16 vCPUs (AMD EPYC).", "r²SCAN+rVV10 single point on a slab in our DFT code, with a search for lower electronic states, 2 runs (72 to 78 atoms): 89 to 121 s each on 16 vCPUs (AMD EPYC).", "optB88-vdW single point on a slab in our DFT code, with a search for lower electronic states, 2 runs (72 to 78 atoms): 32 to 41 s each on 16 vCPUs (AMD EPYC).", "RPBE single point on a slab in our DFT code, with a search for lower electronic states, 2 runs (72 to 78 atoms): 26 to 39 s each on 16 vCPUs (AMD EPYC).", "searches for saddles and their ends with a learned potential, and not DFT (78 atoms): 26 s on one shared H100.", "rev-vdW-DF2 force constants of an adsorbate by finite differences in our DFT code (78 atoms): 539 s on 16 vCPUs (Intel Xeon)."]}